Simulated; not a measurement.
{"formula": "Ba2PrSbO6", "space_group": "R-3", "property": "refractive index and optical absorption", "method": {"name": "r²SCAN by independent particles, moved to HSE06's gap, without excitons, local fields, phonons or spin–orbit coupling", "program": "our DFT code"}, "notes": ["If p, d or f levels of Sb form a band edge, spin–orbit coupling mixes them, which can brighten a weak or forbidden transition, though not one that parity forbids. The 4f electrons of Pr are held in the core, so every transition from or to them is missing, and the real crystal can absorb light below these onsets.", "Coordinates of k are in the reciprocal axes of the conventional cell.", "The remaining notes are on the crystal's structure and ground state.", "Pr is calculated as trivalent, with its 4f electrons held in the core, so their moment and levels are left out. Its PAW file is pslibrary's, regenerated with an added f projector that was set by agreement with VASP.", "The gap in r²SCAN is usually too narrow, but the 4f levels that are left out, above all Pr's and Tb's, can really lie inside a wide gap, and make the real one narrower still.", "The ground state's values with spin–orbit coupling are our DFT code's without it, plus the changes that VASP finds in r²SCAN, since our DFT code can't add it with our PAW files that hold 4f electrons in the core."], "structure": {"cell": {"a": 6.116, "c": 14.831}, "sites": [["Ba", "6c", 0, 0, 0.2514], ["Pr", "3a", 0, 0, 0], ["Sb", "3b", 0, 0, 0.5], ["O", "18f", 0.0296, 0.4686, 0.2441]], "relaxed_in": "r²SCAN", "starting_structure": "a calculated one from the Materials Project"}, "values": {"refractive_index_at_long_wavelengths": 1.94, "electronic_permittivity": 3.76, "refractive_index_at_589_nm": 1.97, "refractive_index_at_589_nm_by_polarisation": {"across c": 1.98, "along c": 1.96}, "birefringence_at_long_wavelengths": 0.017, "birefringence_at_589_nm": 0.018, "abbe_number": 43, "onset_of_direct_absorption_at_1_per_μm_eV": 6.28, "onset_above_band_gap_eV": 0.57, "onset_of_direct_absorption_at_10_per_μm_eV": 6.55, "direct_absorption_at_589_nm_per_μm": 0, "efficiency_of_an_ideal_solar_cell_0.5_μm_thick_by_direct_absorption_percent": 0.0}, "ground_state": {"method": "r²SCAN", "program": "our DFT code", "energy_above_hull_meV_per_atom": 0, "magnetic_order_without_4f_moments": "none"}, "notes_on_the_results": {"notes": ["Every transition is moved up by 1.04 eV, which makes the least direct gap 5.81 eV, as in HSE06. The band gap in HSE06 is 5.71 eV, and without phonons nothing is absorbed between the two.", "The transition across r²SCAN's least direct gap, at the zone-boundary point k = (0, 0.5, 1), is forbidden or nearly so: its Kane energy 2|p|²/m is under 0.01 eV. The first transition at that point whose mean Kane energy is 1 eV or more lies 0.64 eV higher.", "Direct absorption that is under 1 per μm, but can still matter in a thick piece, begins at the least direct gap of 5.81 eV.", "The polarisations' onsets lie close together: their spread, from where one reaches 1 per μm to where all do, is 0.05 eV.", "Up to 13 eV, the mean ε₂, smoothed, has peaks of 6.0 at 7.2 eV and 4.6 at 9.7 eV.", "The onsets share the error of HSE06's gap. In our tests on crystals other than halides to which it gave 4 to 6 eV, HSE06 missed 14 measured band gaps by 0.4 eV on average, nearly always too narrow, and 28 edges of absorption by as much, either way."], "on_the_method": {"known_error": "We have no test with 4f electrons held in the core, and in our tests on 54 other crystals with direct gaps over 1.2 eV, it missed the refractive index measured below the gap by 3% on average."}}, "run_times": {"this_property": ["Our DFT code, HSE06 single point with band energies (10 atoms, 3×3×3 k-mesh, bands at 3 k-points): 28 s on 16 vCPUs (Intel Xeon).", "Our DFT code, r²SCAN single point with independent-particle optics, 2 runs (10 atoms, 5×5×5 k-mesh): 10 s (1 k-point for the optics, 36 empty bands) and 3.3 min (49 empty bands) on 4 vCPUs (Intel Xeon 6975P-C).", "Together these used 21 vCPU-minutes."]}}